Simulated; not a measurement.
{"material": "amorphous Be₀.₇Y₀.₃O₁.₁₅ on GaN", "family": "amorphous insulators on GaN and silicon carbide", "design": {"channel": "GaN", "host": "Be", "guest": "Y", "share": 0.3, "nitrogen": 0}, "what": "one cell of amorphous Be₀.₇Y₀.₃O₁.₁₅", "formula": "Be42Y18O69", "method": "Quenched from the melt with the learned potential PET-MAD, which also gave the vibrations, and relaxed with its cell in r²SCAN (our DFT code). The gap with vibrations is from one snapshot, so its difference from the gap at rest is noisy. A gap is at Γ. It passes over one filled level for every 20 anions, and up to as many empty ones that are spread over fewer than ten atoms. The optical permittivity is from r²SCAN in VASP.", "check_against_measurements": {"summary": "Barriers for holes were compared with 18 photoemission values from three groups, mostly of simple oxides on GaN. A change of insulator within one group's values was 0.63 eV off, against 1.03 eV for predicting no change, but among the metal oxides alone it was hardly better than predicting no change. Barriers for electrons failed the same check (1.6 eV off, no better than no change), and oxynitrides, the interface's own dipole and the other properties are unchecked.", "properties": {"barrier for holes": {"bar": "missed, with an error in a change of 0.63 eV, where 0.5 was allowed and predicting no change gives 1.03", "least_change_taken_as_resolved": "0.65 eV"}}, "failed": {"barrier for electrons": "an error in a change of 1.63 eV, against a bar of 0.50 and 1.60 for predicting no change"}}, "known_limit": "Against 12 measured cases on GaN and SiC, ten of this method's conduction edges were within about 0.8 eV, as often high as low. MgO's was about 3 eV too low, and that of an oxide of Al and Ti 1.5 eV too high. So a change in the barrier for electrons between insulators was no better than predicting none.", "caveats": ["By our own rule, a cell is partly crystallised if its cations' strongest Bragg peak is over half a perfect crystal's. Glassy ones have 0.15 to 0.4 of it, and some lie between.", "The hybrid's gaps of these glasses can miss those of real films by about 2 eV either way. Silica's is 9.9 eV against a measured 8.9 (Afanas'ev and Stesmans, 2000), and MgO's barriers on GaN are 2.3 eV for holes and 0.1 for electrons, against a measured 1.2 and 2.8 (Supardan and colleagues, 2019)."], "quench_ps": 15.3, "partly_crystallised": false, "density_g_cm3": 3.601, "optical_permittivity_zz": 3.125, "gap_ev": {"r2scan": 4.457, "hse06": 5.58, "dielectric_dependent_pbe0": 6.987, "dielectric_dependent_pbe0_with_vibrations": 6.6}, "cations": {"Be": {"anions_around": 3.452, "median_bond_angstrom": 1.597}, "Y": {"anions_around": 6.889, "median_bond_angstrom": 2.318}}, "largest_force_left_ev_angstrom": 0.036, "structure_from_learned_potential": {"lattice_angstrom": [[11.254, 0.0, 0.0], [0.0, 11.254, 0.0], [0.0, 0.0, 11.254]], "sites_fractional": [["O", 0.2615, 0.7128, 0.1154], ["O", 0.8333, 0.4179, 0.4915], ["Be", 0.5629, 0.9307, 0.4026], ["O", 0.7217, 0.3775, 0.2951], ["O", 0.9445, 0.9839, 0.0262], ["Be", 0.0065, 0.4668, 0.1454], ["O", 0.9199, 0.2522, 0.3273], ["Y", 0.1565, 0.905, 0.3376], ["O", 0.9762, 0.2036, 0.0436], ["Be", 0.7066, 0.2071, 0.6024], ["O", 0.6459, 0.6705, 0.0214], ["Be", 0.0407, 0.009, 0.7203], ["O", 0.323, 0.921, 0.8345], ["Be", 0.2307, 0.3337, 0.2423], ["O", 0.9576, 0.8991, 0.7324], ["Be", 0.0404, 0.0811, 0.0351], ["O", 0.7454, 0.1256, 0.0201], ["Be", 0.512, 0.3314, 0.5807], ["Be", 0.1536, 0.1392, 0.4242], ["O", 0.5337, 0.6752, 0.6455], ["Be", 0.5796, 0.1813, 0.4658], ["Be", 0.1149, 0.2365, 0.7001], ["Be", 0.8568, 0.8908, 0.8244], ["Be", 0.1681, 0.8607, 0.5972], ["O", 0.8259, 0.0678, 0.2349], ["O", 0.9078, 0.6145, 0.3554], ["Be", 0.9184, 0.7293, 0.2494], ["O", 0.1538, 0.3425, 0.9553], ["O", 0.1733, 0.0692, 0.0264], ["Be", 0.8182, 0.015, 0.0844], ["Be", 0.689, 0.085, 0.2831], ["O", 0.6726, 0.6438, 0.3067], ["O", 0.0555, 0.7685, 0.2386], ["O", 0.6414, 0.9589, 0.2988], ["O", 0.319, 0.9213, 0.2056], ["O", 0.4844, 0.7362, 0.2028], ["Y", 0.8971, 0.7795, 0.581], ["O", 0.1118, 0.3838, 0.7], ["Be", 0.6777, 0.9471, 0.7227], ["Be", 0.114, 0.7217, 0.1173], ["Be", 0.9715, 0.8558, 0.9896], ["Y", 0.8311, 0.4436, 0.7006], ["O", 0.502, 0.0564, 0.4316], ["Y", 0.6502, 0.4972, 0.4501], ["Y", 0.8661, 0.179, 0.8545], ["Be", 0.3775, 0.051, 0.4877], ["Be", 0.0465, 0.3203, 0.3192], ["O", 0.5293, 0.5489, 0.8404], ["O", 0.5351, 0.3152, 0.432], ["O", 0.4036, 0.4495, 0.0174], ["O", 0.5119, 0.4166, 0.2192], ["O", 0.878, 0.4449, 0.1011], ["O", 0.0239, 0.1388, 0.7569], ["Y", 0.1392, 0.5935, 0.7012], ["Be", 0.6351, 0.7565, 0.5626], ["Y", 0.2147, 0.3725, 0.5084], ["O", 0.0849, 0.8088, 0.5072], ["O", 0.7616, 0.9874, 0.8239], ["O", 0.3297, 0.2697, 0.1583], ["O", 0.2925, 0.8107, 0.637], ["Y", 0.3013, 0.2045, 0.9534], ["O", 0.4369, 0.0799, 0.0356], ["Y", 0.9223, 0.5979, 0.9509], ["O", 0.7604, 0.5535, 0.8511], ["Be", 0.4598, 0.4359, 0.8929], ["Be", 0.2956, 0.9398, 0.7058], ["Y", 0.8127, 0.2553, 0.1518], ["O", 0.8309, 0.8162, 0.324], ["Be", 0.0742, 0.296, 0.0545], ["Y", 0.2701, 0.8984, 0.0143], ["O", 0.7396, 0.6704, 0.5135], ["Be", 0.7721, 0.7727, 0.0443], ["O", 0.3779, 0.3469, 0.6092], ["O", 0.0863, 0.79, 0.9984], ["O", 0.5418, 0.8009, 0.4428], ["O", 0.1733, 0.2582, 0.3477], ["O", 0.4298, 0.3157, 0.8394], ["O", 0.8502, 0.6876, 0.1262], ["O", 0.2225, 0.5702, 0.5251], ["Y", 0.7153, 0.541, 0.1615], ["O", 0.252, 0.199, 0.7567], ["Be", 0.0668, 0.3972, 0.8461], ["Be", 0.2373, 0.1107, 0.6455], ["Be", 0.7819, 0.6944, 0.3782], ["Be", 0.3533, 0.2935, 0.7306], ["O", 0.0438, 0.0587, 0.3706], ["O", 0.7794, 0.2527, 0.7016], ["O", 0.7341, 0.8968, 0.099], ["O", 0.5515, 0.9893, 0.7574], ["Be", 0.5875, 0.3163, 0.2943], ["Be", 0.4976, 0.08, 0.6727], ["O", 0.0861, 0.3577, 0.1797], ["Be", 0.6456, 0.5952, 0.9016], ["O", 0.0829, 0.5384, 0.876], ["O", 0.5649, 0.1888, 0.6144], ["Be", 0.9316, 0.1115, 0.3229], ["O", 0.0481, 0.4402, 0.3979], ["O", 0.2914, 0.634, 0.8277], ["O", 0.9279, 0.3699, 0.8523], ["Be", 0.5441, 0.6991, 0.3234], ["Be", 0.5341, 0.7454, 0.0761], ["O", 0.2845, 0.4584, 0.2944], ["Be", 0.5564, 0.5491, 0.7026], ["O", 0.1643, 0.983, 0.6631], ["O", 0.476, 0.5765, 0.3868], ["Y", 0.4284, 0.7595, 0.8018], ["O", 0.7098, 0.8573, 0.629], ["Y", 0.238, 0.5511, 0.9946], ["Y", 0.4116, 0.0938, 0.23], ["Y", 0.5933, 0.9997, 0.9583], ["Be", 0.7489, 0.8936, 0.245], ["Y", 0.1421, 0.6073, 0.3349], ["Y", 0.3774, 0.6908, 0.5078], ["O", 0.8592, 0.7931, 0.9254], ["Be", 0.4196, 0.4855, 0.3034], ["O", 0.0768, 0.5781, 0.1215], ["O", 0.4848, 0.8277, 0.98], ["Be", 0.8073, 0.3007, 0.4076], ["Be", 0.4173, 0.3755, 0.1292], ["O", 0.156, 0.1898, 0.5621], ["O", 0.9497, 0.6173, 0.67], ["O", 0.3684, 0.0485, 0.6249], ["Be", 0.9256, 0.4945, 0.422], ["O", 0.6055, 0.1859, 0.24], ["O", 0.2847, 0.7454, 0.3486], ["O", 0.6016, 0.4424, 0.6309], ["O", 0.7275, 0.1913, 0.4637], ["O", 0.2742, 0.0569, 0.4041], ["Be", 0.346, 0.7739, 0.2192]]}, "structure_after_r2scan": {"lattice_angstrom": [[11.253, -0.311, -0.014], [-0.311, 11.175, 0.104], [-0.014, 0.104, 11.314]], "sites_fractional": [["O", 0.2586, 0.7183, 0.1165], ["O", 0.8336, 0.4174, 0.4962], ["Be", 0.5624, 0.9302, 0.4005], ["O", 0.7268, 0.3784, 0.2968], ["O", 0.9427, 0.981, 0.0288], ["Be", 0.0061, 0.4638, 0.144], ["O", 0.918, 0.2509, 0.3317], ["Y", 0.154, 0.9081, 0.3354], ["O", 0.9781, 0.2012, 0.0451], ["Be", 0.7044, 0.2048, 0.6073], ["O", 0.6438, 0.668, 0.0266], ["Be", 0.0399, 0.0059, 0.7248], ["O", 0.3257, 0.9142, 0.8343], ["Be", 0.2306, 0.3351, 0.2413], ["O", 0.9512, 0.8972, 0.7338], ["Be", 0.0412, 0.0807, 0.036], ["O", 0.7465, 0.1233, 0.0208], ["Be", 0.5114, 0.3283, 0.5793], ["Be", 0.1538, 0.1416, 0.4239], ["O", 0.5316, 0.6757, 0.6436], ["Be", 0.5815, 0.1782, 0.4684], ["Be", 0.1195, 0.2317, 0.707], ["Be", 0.8498, 0.8889, 0.8239], ["Be", 0.1634, 0.8607, 0.5959], ["O", 0.8247, 0.0651, 0.2342], ["O", 0.8953, 0.6117, 0.3485], ["Be", 0.9186, 0.7299, 0.2477], ["O", 0.1573, 0.3458, 0.9558], ["O", 0.1737, 0.07, 0.0247], ["Be", 0.8174, 0.0121, 0.0827], ["Be", 0.6872, 0.0815, 0.2746], ["O", 0.6686, 0.6447, 0.3036], ["O", 0.0582, 0.7667, 0.2359], ["O", 0.638, 0.9551, 0.2938], ["O", 0.3212, 0.9258, 0.2052], ["O", 0.4812, 0.7363, 0.2046], ["Y", 0.8961, 0.7786, 0.584], ["O", 0.1201, 0.3806, 0.7042], ["Be", 0.6771, 0.9445, 0.7213], ["Be", 0.1121, 0.7231, 0.1136], ["Be", 0.967, 0.855, 0.9891], ["Y", 0.8257, 0.4438, 0.7066], ["O", 0.5024, 0.052, 0.4317], ["Y", 0.6521, 0.4964, 0.4489], ["Y", 0.8685, 0.1771, 0.8567], ["Be", 0.3764, 0.0525, 0.4857], ["Be", 0.0452, 0.3237, 0.3208], ["O", 0.5326, 0.5555, 0.8389], ["O", 0.5388, 0.3096, 0.4308], ["O", 0.4042, 0.4487, 0.0179], ["O", 0.5164, 0.4188, 0.2219], ["O", 0.8782, 0.443, 0.0992], ["O", 0.025, 0.1345, 0.7624], ["Y", 0.1453, 0.6025, 0.7017], ["Be", 0.6348, 0.7568, 0.5607], ["Y", 0.2067, 0.3744, 0.5175], ["O", 0.0788, 0.8152, 0.5041], ["O", 0.7585, 0.9851, 0.8253], ["O", 0.3269, 0.2681, 0.1617], ["O", 0.2807, 0.8033, 0.6382], ["Y", 0.3048, 0.2135, 0.9561], ["O", 0.436, 0.0826, 0.0311], ["Y", 0.9288, 0.601, 0.9496], ["O", 0.7601, 0.5453, 0.8647], ["Be", 0.4582, 0.4442, 0.8927], ["Be", 0.2914, 0.9326, 0.7081], ["Y", 0.8152, 0.2557, 0.1525], ["O", 0.8341, 0.8192, 0.3188], ["Be", 0.0772, 0.2968, 0.0552], ["Y", 0.2722, 0.9043, 0.0135], ["O", 0.738, 0.6728, 0.5114], ["Be", 0.769, 0.7699, 0.0437], ["O", 0.3774, 0.3435, 0.6031], ["O", 0.0809, 0.7904, 0.9951], ["O", 0.5459, 0.7995, 0.443], ["O", 0.1713, 0.2676, 0.3532], ["O", 0.429, 0.3258, 0.8346], ["O", 0.8543, 0.6904, 0.1229], ["O", 0.2207, 0.5708, 0.5231], ["Y", 0.7224, 0.5403, 0.1646], ["O", 0.2548, 0.194, 0.7582], ["Be", 0.07, 0.3994, 0.8452], ["Be", 0.2371, 0.1071, 0.6471], ["Be", 0.7797, 0.6975, 0.3749], ["Be", 0.354, 0.2946, 0.7276], ["O", 0.0438, 0.0596, 0.3658], ["O", 0.7752, 0.2497, 0.7082], ["O", 0.7307, 0.8926, 0.0985], ["O", 0.5492, 0.9791, 0.7516], ["Be", 0.5924, 0.3164, 0.2942], ["Be", 0.4947, 0.0728, 0.6712], ["O", 0.0853, 0.3577, 0.1793], ["Be", 0.6474, 0.5938, 0.9081], ["O", 0.0877, 0.5409, 0.8747], ["O", 0.5618, 0.1873, 0.6164], ["Be", 0.9309, 0.1106, 0.3228], ["O", 0.0455, 0.4462, 0.3927], ["O", 0.2998, 0.6298, 0.8293], ["O", 0.9309, 0.3694, 0.8505], ["Be", 0.5432, 0.6978, 0.3237], ["Be", 0.5361, 0.7437, 0.0796], ["O", 0.2904, 0.4673, 0.2704], ["Be", 0.5553, 0.55, 0.7011], ["O", 0.1619, 0.9772, 0.6699], ["O", 0.4735, 0.5748, 0.393], ["Y", 0.4373, 0.7624, 0.8026], ["O", 0.7117, 0.857, 0.6301], ["Y", 0.24, 0.5509, 0.9975], ["Y", 0.4136, 0.0987, 0.228], ["Y", 0.5923, 0.0011, 0.957], ["Be", 0.7494, 0.8952, 0.2436], ["Y", 0.1531, 0.6061, 0.3215], ["Y", 0.3783, 0.6941, 0.5085], ["O", 0.8532, 0.7916, 0.9243], ["Be", 0.4243, 0.4905, 0.2992], ["O", 0.0759, 0.5785, 0.1172], ["O", 0.489, 0.8257, 0.9816], ["Be", 0.808, 0.2994, 0.4126], ["Be", 0.4144, 0.3815, 0.1352], ["O", 0.1553, 0.1838, 0.5648], ["O", 0.9512, 0.6179, 0.6766], ["O", 0.3651, 0.044, 0.6226], ["Be", 0.9232, 0.4964, 0.4189], ["O", 0.6107, 0.1865, 0.2365], ["O", 0.2866, 0.7527, 0.3508], ["O", 0.602, 0.4439, 0.6316], ["O", 0.7267, 0.1894, 0.4713], ["O", 0.2746, 0.0649, 0.4011], ["Be", 0.347, 0.7806, 0.2199]]}, "run_times": ["r²SCAN and HSE06 on the channel's crystal in our DFT code (4 atoms): 11 s on 16 vCPUs (Intel Xeon).", "melt, quench and vibrations of the glass with PET-MAD, 6 runs (129 atoms): 2,192 to 3,341 s each on 4 vCPUs (AMD EPYC).", "r²SCAN relaxation of the glass in our DFT code, 6 runs (129 atoms): 73 to 225 s each on 16 vCPUs (AMD EPYC, Intel Xeon).", "levels of the glass in our DFT code, once with HSE06 and twice with dielectric-dependent PBE0, 6 runs (129 atoms): 179 to 435 s each on 16 vCPUs (AMD EPYC, Intel Xeon).", "melt and quench of the insulator on the channel with PET-MAD, 10 runs (306 atoms): 1,515 to 4,765 s each on 16 vCPUs (AMD EPYC).", "r²SCAN relaxation of the stack in our DFT code, 10 runs (396 atoms): 305 to 445 s each on 16 vCPUs (AMD EPYC)."]}